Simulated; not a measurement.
{"formula": "CsTl2In3Br6", "space_group": "C2/m", "property": "refractive index and optical absorption", "method": {"name": "r²SCAN+rVV10 by independent particles, moved to HSE06's gap, without excitons, local fields, phonons or spin–orbit coupling", "program": "dft", "known_error": "In our tests on 54 crystals with direct gaps over 1.2 eV, it missed the refractive index measured below the gap by 3% on average, while Abbe numbers were about a quarter too high, and absorption near the edge was often only half the measured."}, "notes": ["The onsets share the error of HSE06's gap. In our tests on 150 semiconductors to which it gave 1 to 4 eV, HSE06 missed the measured gap by 0.3 eV on average, and was up to about 1 eV too narrow in ionic ones.", "In our tests on five halides of Tl or Pb, HSE06's gap with the coupling was 0.4 to 1.0 eV narrower than the measured one.", "Coordinates of k are in the reciprocal axes of the conventional cell.", "The remaining notes are on the crystal's structure and ground state.", "Without spin–orbit coupling, the gap in r²SCAN+rVV10 of a halide of Tl or Pb is typically about 10% too narrow.", "With spin–orbit coupling a gap in r²SCAN+rVV10 is usually too narrow, so it needn't be nearer the real one than the gap without."], "caution": "Some of these results are doubtful; see the notes after them.", "structure": {"cell": {"a": 16.89, "b": 5.619, "c": 8.257, "beta": 91.37}, "sites": [["Cs", "2a", 0, 0, 0], ["Tl", "4i", 0.3361, 0, 0.5382], ["In", "2c", 0, 0, 0.5], ["In", "4i", 0.3217, 0, 0.0671], ["Br", "4i", 0.1694, 0, 0.744], ["Br", "4i", 0.171, 0, 0.2604], ["Br", "4i", 0.507, 0, 0.7329]], "relaxed_in": "r²SCAN+rVV10", "starting_structure": "a calculated one from the Alexandria database"}, "values": {"refractive_index_at_long_wavelengths": 2.34, "electronic_permittivity": 5.47, "refractive_index_at_589_nm": 2.54, "refractive_index_at_589_nm_by_polarisation": {"at 10° from c": 2.49, "along b": 2.54, "nearly perpendicular to the bc plane": 2.59}, "birefringence_at_long_wavelengths": 0.068, "birefringence_at_589_nm": 0.101, "abbe_number": null, "onset_of_direct_absorption_at_1_per_μm_eV": 2.6, "onset_above_band_gap_eV": 0.07, "onset_of_direct_absorption_at_10_per_μm_eV": 3.25, "direct_absorption_at_589_nm_per_μm": 0, "efficiency_of_an_ideal_solar_cell_0.5_μm_thick_by_direct_absorption_percent": 10.2}, "ground_state": {"method": "r²SCAN+rVV10", "program": "dft", "energy_above_hull_meV_per_atom": 38, "magnetic_order": "none"}, "notes_on_the_results": {"notes": ["Every transition is moved up by 0.33 eV, which makes the least direct gap 2.59 eV, as in HSE06. The band gap in HSE06 is 2.53 eV, and without phonons nothing is absorbed between the two.", "The transition across r²SCAN+rVV10's least direct gap, at the zone-boundary point k = (0.5, 0.5, 0), is allowed: its Kane energy 2|p|²/m is 2.57 eV, as a mean over polarisations.", "The polarisations' onsets lie close together: their spread, from where one reaches 1 per μm to where all do, is 0.01 eV.", "Up to 10 eV, the mean ε₂, smoothed by 0.1 eV, has a peak of 9.2 at 5.6 eV.", "The mean index rises by 0.2558 from 656 to 486 nm, for an Abbe number of 6.0, which doesn't count, since the crystal absorbs at or near those wavelengths.", "Sunlight (AM1.5G) offers 5.9 mA/cm² above the band gap of 2.53 eV, of which a film 500 nm thick on a mirror, with no reflection at its front, absorbs 5.0 by direct transitions. With only the radiative loss of a perfect absorber with that gap, a film's efficiency would be 10.2%.", "Spin–orbit coupling, which is left out, narrows the least direct gap by 0.08 eV, and may move the onsets by as much.", "The remaining notes are on the crystal's structure and ground state.", "The crystal's relaxation moved far from the starting structure."]}, "run_times": {"this_property": ["HSE06 single point with band energies (12 atoms, 30 k-points, bands at 4 k-points): 15 s on 16 vCPUs (Intel Xeon).", "r²SCAN+rVV10 single point with independent-particle optics (12 atoms, 50 k-points, 126 bands, k·p interpolation between the k-points): 1.8 min on 4 vCPUs (Intel Xeon).", "r²SCAN+rVV10 single point with independent-particle optics (12 atoms, 50 k-points, 1 k-point for the optics, 24 empty bands): 96 s on 4 vCPUs (Intel Xeon).", "Together these used 17 vCPU-minutes."]}}